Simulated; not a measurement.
{"formula": "RbSc3F10", "space_group": "Pmma", "property": "Seebeck coefficient against doping and temperature", "of": {"carriers": "electrons"}, "method": {"name": "Boltzmann equation at a constant relaxation time, on r²SCAN's bands with spin–orbit coupling", "program": "The DFT code and BoltzTraP2 26.3.1", "known_error": "In our only tests with gaps over 1 eV in r²SCAN, on three oxides and TiCoSb, whose gaps reach 2.2 eV, it fell short of all 14 measured coefficients, typically by a third."}, "notes": ["BoltzTraP2 interpolated the bands from 113 k-points that symmetry leaves distinct, and misses further points near the edges by about 1 meV.", "Each mass is that of one parabolic band with as many electrons and the same conductivity or Seebeck coefficient.", "The values without an axis are for grains of all orientations side by side.", "While one sign of carrier conducts, the coefficient depends on how the relaxation time changes with energy, and not on its length. The second set of values has scattering in proportion to the density of states, which in doped crystals missed measurements by more, nearly always falling short, and sometimes had the wrong sign.", "Doping only moves the Fermi level in the static crystal's bands, which is crude at 10²¹ per cm³. Phonon drag and polarons are left out, and whether the crystal can be so doped or so heated isn't calculated.", "The remaining notes are on the crystal's structure and ground state.", "The gap of a halide in r²SCAN is typically 25 to 35% too narrow, by our tests."], "caution": "Some of these results are doubtful; see the notes after them.", "structure": {"cell": {"a": 7.921, "b": 7.587, "c": 6.605}, "sites": [["Rb", "2e", 0.25, 0, 0.0145], ["Sc", "2b", 0, 0.5, 0], ["Sc", "4h", 0, 0.2299, 0.5], ["F", "2d", 0, 0.5, 0.5], ["F", "2f", 0.25, 0.5, 0.0745], ["F", "4i", 0.0215, 0, 0.677], ["F", "4k", 0.25, 0.2193, 0.4381], ["F", "8l", 0.0467, 0.3044, 0.8024]], "relaxed_in": "r²SCAN", "starting_structure": "a calculated one from the Materials Cloud three-dimensional crystals database, as copied in the data set Massive Atomic Diversity"}, "values": {"net_doping_per_cm3": [1e+18, 1e+19, 1e+20, 1e+21], "seebeck_coefficient_microvolt_per_K": {"300 K": [-669, -471, -281, -126], "600 K": [-775, -576, -380, -192], "900 K": [-815, -616, -418, -222]}, "seebeck_coefficient_with_scattering_by_density_of_states_microvolt_per_K": {"300 K": [-569, -372, -185, -68], "600 K": [-698, -500, -305, -139], "900 K": [-762, -564, -367, -181]}, "seebeck_coefficient_by_axis_microvolt_per_K": {"a": {"300 K": [-687, -490, -300, -140], "600 K": [-789, -591, -394, -203], "900 K": [-822, -624, -426, -228]}, "b": {"300 K": [-660, -462, -272, -112], "600 K": [-751, -553, -356, -165], "900 K": [-790, -591, -393, -197]}, "c": {"300 K": [-621, -424, -231, -66], "600 K": [-724, -526, -330, -154], "900 K": [-795, -597, -400, -216]}}, "conductivity_over_relaxation_time_1e18_per_ohm_m_s": {"300 K": [0.0098, 0.098, 0.95, 8.1], "600 K": [0.0078, 0.078, 0.77, 7.2], "900 K": [0.0066, 0.066, 0.65, 6.2]}, "conductivity_over_relaxation_time_by_axis_1e18_per_ohm_m_s": {"a": {"300 K": [0.018, 0.18, 1.8, 17], "600 K": [0.017, 0.17, 1.7, 16], "900 K": [0.015, 0.15, 1.5, 14]}, "b": {"300 K": [0.0054, 0.053, 0.52, 4.1], "600 K": [0.0037, 0.037, 0.37, 3.2], "900 K": [0.0028, 0.028, 0.28, 2.5]}, "c": {"300 K": [0.006, 0.059, 0.55, 3.1], "600 K": [0.0031, 0.031, 0.3, 2.2], "900 K": [0.0022, 0.022, 0.21, 1.9]}}, "fermi_level_above_the_conduction_band_bottom_eV": {"300 K": [-0.13, -0.07, -0.01, 0.08], "600 K": [-0.33, -0.21, -0.09, 0.04], "900 K": [-0.56, -0.38, -0.2, 0.0]}, "conductivity_mass_in_electron_masses": {"300 K": [2.9, 2.9, 3.0, 3.5], "600 K": [3.6, 3.6, 3.6, 3.9], "900 K": [4.3, 4.3, 4.3, 4.5]}, "seebeck_mass_in_electron_masses": {"300 K": [3.9, 3.9, 4.1, 4.8], "600 K": [4.4, 4.4, 4.4, 4.5], "900 K": [4.0, 4.0, 4.0, 3.9]}, "highest_power_factor_over_relaxation_time_1e10_W_per_m_K2_s": {"300 K": 13, "600 K": 27, "900 K": 31}, "doping_at_that_power_factor_per_cm3": {"300 K": 9e+20, "600 K": 1e+21, "900 K": 1e+21}, "seebeck_coefficient_at_that_power_factor_microvolt_per_K": {"300 K": -131, "600 K": -192, "900 K": -222}, "gap_of_these_bands_eV": 6.39}, "ground_state": {"method": "r²SCAN", "program": "dft", "energy_above_hull_meV_per_atom": 2, "magnetic_order": "none"}, "notes_on_the_results": {"notes": ["The bands have a gap of 6.39 eV, against a gap of 6.39 eV without spin–orbit coupling.", "Within 0.3 eV of their bottom, the conduction bands have minima at the zone-boundary point k = (0, 0, 0.5) (one valley), at the zone-boundary point k = (0, 0.5, 0) (one valley, 0.04 eV higher), at the zone-boundary point k = (0, 0, 0.5) (one valley, 0.09 eV higher) and at a point near k = (0, 0, 0.13) (2 valleys, 0.20 eV higher). Here k is in the reciprocal axes of the conventional cell. Valleys with a barrier of under 15 meV between them count as one.", "The highest power factor is sought among the dopings of 10¹⁷ to 10²¹ per cm³ that give the coefficient the carriers' own sign, and leave the Fermi level within 0.5 eV of the gap. At 600 and 900 K it is still rising at one of those limits."]}, "run_times": {"this_property": ["r²SCAN+SOC single point with band energies, 2 runs (28 atoms, 36 k-points): 30 s (bands at 26 k-points) and 2.0 min (bands at 123 k-points) on 16 vCPUs (Intel Xeon).", "BoltzTraP2, band interpolation and Boltzmann transport (28 atoms, 35 bands, 113 irreducible k-points): 8 s on 4 vCPUs (Intel Xeon).", "BoltzTraP2, band interpolation and search for valleys (28 atoms, 35 bands, 113 irreducible k-points): 4 s on 4 vCPUs (Intel Xeon).", "Together these used 41 vCPU-minutes."]}}